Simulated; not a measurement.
{"material": "amorphous Nb₂O₅ on InSb", "family": "amorphous insulators on silicon, germanium and other cubic channels", "design": {"channel": "InSb", "host": "Nb", "guest": null, "share": 0.5, "nitrogen": 0}, "what": "one periodic stack of amorphous Nb₂O₅ and InSb(001), with two interfaces", "formula": "In48Nb50O137Sb40", "method": "A stack is periodic, with two abrupt interfaces on InSb(001), and has no native oxide, interlayer, hydrogen or fixed charge. Both of the channel's faces end in In. The insulator has just enough extra anions to take the electrons of the faces' cut bonds. The insulator was melted and quenched between the faces by the learned potential PET-MAD, with every mass set to 25 u, under restraints that keep the channel whole, its back bonds free of anions, the anions apart and the film unpolarised. Then r²SCAN relaxed it for up to about eight steps at one k-point, with the channel's inner planes held, and lined up the two sides by the potentials at their atoms. The insulator's edges are medians over 6 cells of the glass alone, which PET-MAD quenched and r²SCAN relaxed. They are from PBE0 with 1/ε∞ of exact exchange, in one snapshot of PET-MAD's zero-point and 300 K vibrations. The channel's edges are HSE06's at r²SCAN's lattice, with the valence edge raised as spin–orbit coupling raises r²SCAN's. The code is our DFT code, but for the channel's lattice and spin–orbit shift and the glass's ε∞, which are VASP's.", "check_against_measurements": {"summary": "This method failed its check, against internal photoemission from one group on 12 channels and photoemission from seven groups on silicon. Between channels, a change in the insulator's conduction edge over the channel's valence edge was 0.68 eV off (root mean square), where 0.5 was allowed and predicting no change gives 0.70. A change of insulator was 0.69 eV off for electrons, against 0.64, and 0.87 for holes, against 0.92. Without silica, both were about twice as far off as predicting no change. Against internal photoemission, the conduction edges of insulators other than silica lay 0.5 eV too low on silicon, on average, and 0.5 eV too high on germanium. Barriers for holes were 0.7 eV too high on average, and Al₂O₃'s and HfO₂'s on silicon 0.9 to 2.3 eV too high. Nine of the alloy channels weren't compared, SiGe among them. The channel's gap, which the barrier for electrons subtracts, is unchecked, as are the density, the permittivity and the bonds.", "properties": {}}, "caveats": ["The potential feels no long-range field, and it sets where the ions near the interface end up, and so the interface's dipole. Melting eight pairs again in r²SCAN moved their mean barriers by up to 0.7 eV, and the standard errors leave that out.", "A stack has a gap if r²SCAN gives it over 0.3 eV at its one k-point. The others are averaged in, and the mean is unsound if they are the majority.", "By our own rule, a cell is partly crystallised if its cations' strongest Bragg peak is over half a perfect crystal's. Glassy ones have 0.15 to 0.4 of it, and some lie between.", "The hybrid's gaps of these glasses can miss those of real films by about 2 eV either way. Silica's is 9.9 eV against a measured 8.9 (Afanas'ev and Stesmans, 2000)."], "caution": "Some of these results are doubtful; see the notes after them.", "this_stack": {"electron_barrier_ev": 1.745, "hole_barrier_ev": 3.506, "r2scan_gap_at_one_k_point_ev": 0.962}, "mean_of_all_stacks": {"electron_barrier_ev": 1.761, "hole_barrier_ev": 3.491, "percent_with_a_gap": 100.0}, "partly_crystallised": false, "strongest_bragg_peak_of_the_cations": 0.187, "mean_atom_of_the_channel_faces": {"bonds_to_insulator_anions": 2.5, "bonds_to_insulator_cations": 0.062, "bonds_along_the_face": 0.0, "share_with_under_four_bonds": 0.0}, "largest_force_left_ev_angstrom": 0.084, "quench_ps": 13.8, "structure_from_learned_potential": {"lattice_angstrom": [[13.113, 0.0, 0.0], [0.0, 13.113, 0.0], [0.0, 0.0, 41.932]], "sites_fractional": [["In", 0.9767, 0.9404, 0.3937], ["In", 0.2542, 0.2777, 0.3864], ["In", 0.986, 0.4775, 0.3863], ["In", 0.245, 0.7284, 0.4094], ["In", 0.5045, 0.9973, 0.3883], ["In", 0.7527, 0.2716, 0.3918], ["In", 0.4728, 0.4853, 0.3885], ["In", 0.7548, 0.7462, 0.3759], ["Sb", 0.1176, 0.3687, 0.3436], ["Sb", 0.3704, 0.1255, 0.3546], ["Sb", 0.1378, 0.8595, 0.3568], ["Sb", 0.364, 0.6375, 0.3554], ["Sb", 0.6122, 0.3686, 0.3511], ["Sb", 0.8748, 0.1173, 0.3599], ["Sb", 0.6247, 0.8823, 0.3463], ["Sb", 0.8773, 0.6076, 0.3438], ["In", 0.9892, 0.2347, 0.3126], ["In", 0.2442, 0.9957, 0.3148], ["In", 0.0067, 0.7526, 0.3131], ["In", 0.252, 0.5049, 0.3131], ["In", 0.4928, 0.2429, 0.3122], ["In", 0.7573, 0.0086, 0.3126], ["In", 0.4945, 0.7468, 0.3131], ["In", 0.7378, 0.488, 0.3108], ["Sb", 0.125, 0.125, 0.2736], ["Sb", 0.375, 0.375, 0.2736], ["Sb", 0.125, 0.625, 0.2736], ["Sb", 0.375, 0.875, 0.2736], ["Sb", 0.625, 0.125, 0.2736], ["Sb", 0.875, 0.375, 0.2736], ["Sb", 0.625, 0.625, 0.2736], ["Sb", 0.875, 0.875, 0.2736], ["In", 0.0, 0.0, 0.2345], ["In", 0.25, 0.25, 0.2345], ["In", 0.0, 0.5, 0.2345], ["In", 0.25, 0.75, 0.2345], ["In", 0.5, 0.0, 0.2345], ["In", 0.75, 0.25, 0.2345], ["In", 0.5, 0.5, 0.2345], ["In", 0.75, 0.75, 0.2345], ["Sb", 0.125, 0.375, 0.1955], ["Sb", 0.375, 0.125, 0.1955], ["Sb", 0.125, 0.875, 0.1955], ["Sb", 0.375, 0.625, 0.1955], ["Sb", 0.625, 0.375, 0.1955], ["Sb", 0.875, 0.125, 0.1955], ["Sb", 0.625, 0.875, 0.1955], ["Sb", 0.875, 0.625, 0.1955], ["In", 0.0, 0.25, 0.1564], ["In", 0.25, 0.0, 0.1564], ["In", 0.0, 0.75, 0.1564], ["In", 0.25, 0.5, 0.1564], ["In", 0.5, 0.25, 0.1564], ["In", 0.75, 0.0, 0.1564], ["In", 0.5, 0.75, 0.1564], ["In", 0.75, 0.5, 0.1564], ["Sb", 0.125, 0.125, 0.1173], ["Sb", 0.375, 0.375, 0.1173], ["Sb", 0.125, 0.625, 0.1173], ["Sb", 0.375, 0.875, 0.1173], ["Sb", 0.625, 0.125, 0.1173], ["Sb", 0.875, 0.375, 0.1173], ["Sb", 0.625, 0.625, 0.1173], ["Sb", 0.875, 0.875, 0.1173], ["In", 0.9906, 0.0125, 0.0782], ["In", 0.2515, 0.2505, 0.0762], ["In", 0.9979, 0.5001, 0.0765], ["In", 0.2494, 0.7489, 0.0781], ["In", 0.5045, 0.9983, 0.0797], ["In", 0.7401, 0.2618, 0.0769], ["In", 0.487, 0.5111, 0.079], ["In", 0.7528, 0.7455, 0.0805], ["Sb", 0.114, 0.3673, 0.0362], ["Sb", 0.3798, 0.1161, 0.0412], ["Sb", 0.1253, 0.8863, 0.0428], ["Sb", 0.3571, 0.6177, 0.0366], ["Sb", 0.6028, 0.3838, 0.0398], ["Sb", 0.8691, 0.1377, 0.0386], ["Sb", 0.6463, 0.8849, 0.0449], ["Sb", 0.8647, 0.6283, 0.0371], ["In", 0.0005, 0.2285, 0.9913], ["In", 0.2755, 0.9603, 0.9993], ["In", 0.9677, 0.7924, 0.007], ["In", 0.2199, 0.482, 0.9892], ["In", 0.5329, 0.2062, 0.9996], ["In", 0.7574, 0.0103, 0.9963], ["In", 0.5046, 0.7592, 0.0155], ["In", 0.6953, 0.5424, 0.0027], ["O", 0.1641, 0.1474, 0.814], ["O", 0.728, 0.1576, 0.6009], ["O", 0.9345, 0.7377, 0.9124], ["Nb", 0.537, 0.0489, 0.7831], ["O", 0.7389, 0.2311, 0.5323], ["Nb", 0.0453, 0.1938, 0.9055], ["Nb", 0.2548, 0.2289, 0.9583], ["O", 0.5828, 0.1646, 0.4858], ["O", 0.2774, 0.4621, 0.8139], ["Nb", 0.3061, 0.7902, 0.6943], ["O", 0.1041, 0.6262, 0.9203], ["O", 0.2959, 0.5978, 0.4365], ["O", 0.3159, 0.9102, 0.6696], ["O", 0.848, 0.1877, 0.4781], ["O", 0.8805, 0.216, 0.6524], ["O", 0.7873, 0.6584, 0.9481], ["O", 0.8985, 0.4887, 0.9238], ["O", 0.2778, 0.7379, 0.5411], ["O", 0.4955, 0.0084, 0.657], ["O", 0.4057, 0.337, 0.7375], ["Nb", 0.174, 0.7168, 0.9518], ["O", 0.4196, 0.1184, 0.7862], ["Nb", 0.3766, 0.2485, 0.7055], ["Nb", 0.19, 0.1057, 0.6458], ["Nb", 0.0012, 0.884, 0.4852], ["O", 0.4726, 0.1221, 0.9551], ["O", 0.1795, 0.7848, 0.9049], ["O", 0.4074, 0.5614, 0.659], ["Nb", 0.6622, 0.7776, 0.8731], ["O", 0.2533, 0.2381, 0.6235], ["O", 0.307, 0.1268, 0.6764], ["O", 0.8865, 0.7995, 0.4011], ["O", 0.1397, 0.458, 0.4652], ["O", 0.9376, 0.4167, 0.473], ["Nb", 0.2309, 0.4768, 0.4295], ["Nb", 0.9827, 0.9995, 0.956], ["O", 0.8425, 0.0072, 0.6344], ["O", 0.6473, 0.7725, 0.8241], ["O", 0.2178, 0.4539, 0.7469], ["Nb", 0.8137, 0.4636, 0.4536], ["O", 0.7745, 0.2658, 0.9166], ["O", 0.0166, 0.3349, 0.9038], ["Nb", 0.2223, 0.0696, 0.8487], ["Nb", 0.3712, 0.7645, 0.5771], ["Nb", 0.4011, 0.0088, 0.5472], ["O", 0.539, 0.7172, 0.7471], ["Nb", 0.6123, 0.0494, 0.8569], ["O", 0.7483, 0.6403, 0.8795], ["O", 0.1923, 0.0417, 0.7503], ["O", 0.6873, 0.8313, 0.526], ["O", 0.8806, 0.3296, 0.9791], ["O", 0.1738, 0.9574, 0.8727], ["Nb", 0.784, 0.9337, 0.5179], ["O", 0.3237, 0.6932, 0.7349], ["O", 0.0914, 0.7085, 0.4211], ["O", 0.4317, 0.905, 0.9863], ["O", 0.0703, 0.0112, 0.4972], ["Nb", 0.4137, 0.0963, 0.9099], ["O", 0.4226, 0.5163, 0.769], ["O", 0.2391, 0.8744, 0.7232], ["Nb", 0.1943, 0.3365, 0.647], ["Nb", 0.424, 0.8453, 0.4477], ["O", 0.0574, 0.8828, 0.9432], ["O", 0.5096, 0.9671, 0.5203], ["O", 0.3356, 0.218, 0.9216], ["O", 0.7988, 0.8394, 0.8555], ["O", 0.5839, 0.6672, 0.4933], ["O", 0.9348, 0.7444, 0.4716], ["O", 0.0988, 0.0529, 0.9246], ["O", 0.2633, 0.6182, 0.9647], ["Nb", 0.6031, 0.634, 0.4461], ["O", 0.4911, 0.7597, 0.5535], ["Nb", 0.4217, 0.6542, 0.7628], ["O", 0.9199, 0.5702, 0.4261], ["Nb", 0.0735, 0.7056, 0.88], ["O", 0.509, 0.9634, 0.8286], ["O", 0.1855, 0.3153, 0.4297], ["O", 0.3431, 0.4052, 0.4051], ["O", 0.4117, 0.8774, 0.4045], ["O", 0.9078, 0.2426, 0.5877], ["O", 0.9365, 0.1438, 0.9439], ["O", 0.368, 0.132, 0.5398], ["O", 0.0564, 0.4699, 0.818], ["O", 0.5033, 0.1959, 0.6914], ["O", 0.325, 0.8987, 0.5773], ["O", 0.0709, 0.1178, 0.6175], ["O", 0.2395, 0.8525, 0.959], ["O", 0.1555, 0.4621, 0.8811], ["O", 0.5842, 0.0361, 0.4291], ["O", 0.9869, 0.3435, 0.415], ["Nb", 0.5146, 0.8174, 0.821], ["Nb", 0.2628, 0.818, 0.5041], ["O", 0.9064, 0.8575, 0.5208], ["O", 0.5306, 0.1307, 0.8821], ["O", 0.0117, 0.9034, 0.4407], ["Nb", 0.559, 0.0612, 0.6945], ["O", 0.7473, 0.0662, 0.9465], ["O", 0.9326, 0.1545, 0.8832], ["O", 0.1527, 0.6556, 0.8469], ["O", 0.6978, 0.2212, 0.4346], ["O", 0.1476, 0.1749, 0.8766], ["O", 0.2699, 0.0219, 0.621], ["O", 0.2878, 0.0106, 0.8128], ["O", 0.5278, 0.901, 0.773], ["O", 0.5081, 0.7754, 0.8627], ["O", 0.6141, 0.6767, 0.9846], ["O", 0.8866, 0.9973, 0.4835], ["O", 0.6785, 0.6961, 0.415], ["O", 0.7249, 0.3742, 0.478], ["O", 0.7892, 0.4131, 0.4133], ["O", 0.7531, 0.8191, 0.9124], ["O", 0.7825, 0.0219, 0.5526], ["Nb", 0.9921, 0.2364, 0.6236], ["Nb", 0.2628, 0.1209, 0.781], ["O", 0.8871, 0.9116, 0.9802], ["Nb", 0.7617, 0.3376, 0.9565], ["O", 0.2708, 0.2674, 0.7798], ["Nb", 0.5533, 0.7905, 0.511], ["Nb", 0.5283, 0.9803, 0.9637], ["O", 0.3439, 0.1044, 0.8687], ["O", 0.4144, 0.7298, 0.8019], ["O", 0.5537, 0.514, 0.4302], ["Nb", 0.4026, 0.9542, 0.6251], ["O", 0.6418, 0.8816, 0.9649], ["O", 0.4087, 0.7871, 0.4954], ["O", 0.0626, 0.3564, 0.6204], ["O", 0.7072, 0.4667, 0.9593], ["O", 0.4213, 0.9852, 0.4623], ["O", 0.322, 0.6474, 0.5993], ["O", 0.5671, 0.8614, 0.4699], ["O", 0.8944, 0.9812, 0.9105], ["Nb", 0.0534, 0.3434, 0.4535], ["O", 0.3003, 0.3423, 0.9799], ["O", 0.4289, 0.8157, 0.6199], ["O", 0.4508, 0.7811, 0.6944], ["O", 0.6001, 0.0565, 0.9963], ["O", 0.0092, 0.8267, 0.8655], ["Nb", 0.8112, 0.1262, 0.9122], ["O", 0.0747, 0.7053, 0.9815], ["O", 0.1141, 0.2415, 0.9511], ["Nb", 0.2954, 0.5956, 0.6412], ["O", 0.1114, 0.4538, 0.9514], ["O", 0.4828, 0.7122, 0.4379], ["O", 0.1419, 0.5161, 0.399], ["O", 0.2939, 0.337, 0.681], ["O", 0.466, 0.019, 0.5909], ["O", 0.1197, 0.8079, 0.4972], ["O", 0.2791, 0.8131, 0.453], ["Nb", 0.7128, 0.2315, 0.4777], ["Nb", 0.9693, 0.1154, 0.4955], ["Nb", 0.5601, 0.0263, 0.4726], ["O", 0.5908, 0.7198, 0.9141], ["Nb", 0.9574, 0.709, 0.4308], ["O", 0.234, 0.6997, 0.6678], ["O", 0.0534, 0.2182, 0.4755], ["O", 0.045, 0.0587, 0.9897], ["Nb", 0.3104, 0.4055, 0.7709], ["Nb", 0.8839, 0.8573, 0.8891], ["O", 0.5842, 0.0842, 0.7426], ["O", 0.2606, 0.1106, 0.9806], ["O", 0.9775, 0.5889, 0.8785], ["Nb", 0.2648, 0.0173, 0.7098], ["O", 0.6663, 0.2607, 0.977], ["O", 0.6835, 0.0965, 0.6765], ["Nb", 0.5197, 0.8567, 0.7264], ["O", 0.6985, 0.9994, 0.4877], ["O", 0.7377, 0.0928, 0.874], ["Nb", 0.8086, 0.1642, 0.5618], ["O", 0.43, 0.973, 0.7185], ["O", 0.1071, 0.236, 0.6655], ["O", 0.1491, 0.0252, 0.6818], ["O", 0.6231, 0.9175, 0.706], ["Nb", 0.6723, 0.748, 0.9476], ["O", 0.7402, 0.578, 0.4635], ["O", 0.2868, 0.9438, 0.5186], ["O", 0.9398, 0.1413, 0.5369], ["O", 0.2111, 0.481, 0.6381], ["Nb", 0.0504, 0.472, 0.9134], ["Nb", 0.7782, 0.1173, 0.6417], ["O", 0.4967, 0.9726, 0.9202], ["Nb", 0.8528, 0.6145, 0.9082], ["O", 0.3247, 0.1462, 0.7329], ["Nb", 0.1821, 0.9326, 0.9181], ["Nb", 0.1634, 0.5065, 0.8377], ["O", 0.3049, 0.0039, 0.9225], ["O", 0.6325, 0.9204, 0.8749], ["O", 0.6313, 0.1024, 0.8138]]}, "structure_after_r2scan": {"lattice_angstrom": [[13.113, 0.0, 0.0], [0.0, 13.113, 0.0], [0.0, 0.0, 41.932]], "sites_fractional": [["In", 0.9831, 0.9517, 0.3936], ["In", 0.261, 0.2908, 0.3894], ["In", 0.9859, 0.4772, 0.3891], ["In", 0.2503, 0.7455, 0.4081], ["In", 0.5076, 0.0057, 0.3877], ["In", 0.7646, 0.2752, 0.3919], ["In", 0.4805, 0.4967, 0.3886], ["In", 0.7631, 0.7551, 0.3769], ["Sb", 0.1191, 0.3719, 0.3457], ["Sb", 0.3715, 0.135, 0.3558], ["Sb", 0.1408, 0.8667, 0.3565], ["Sb", 0.3679, 0.6427, 0.3549], ["Sb", 0.6177, 0.3721, 0.3528], ["Sb", 0.8803, 0.1207, 0.3589], ["Sb", 0.6275, 0.8851, 0.3472], ["Sb", 0.8804, 0.6112, 0.3458], ["In", 0.9944, 0.2387, 0.3124], ["In", 0.249, 0.0014, 0.3148], ["In", 0.0086, 0.7541, 0.3135], ["In", 0.2541, 0.5071, 0.3137], ["In", 0.4975, 0.2478, 0.3127], ["In", 0.7597, 0.0109, 0.3124], ["In", 0.4981, 0.7494, 0.3127], ["In", 0.7417, 0.4922, 0.3115], ["Sb", 0.125, 0.125, 0.2736], ["Sb", 0.375, 0.375, 0.2736], ["Sb", 0.125, 0.625, 0.2736], ["Sb", 0.375, 0.875, 0.2736], ["Sb", 0.625, 0.125, 0.2736], ["Sb", 0.875, 0.375, 0.2736], ["Sb", 0.625, 0.625, 0.2736], ["Sb", 0.875, 0.875, 0.2736], ["In", 0.0, 0.0, 0.2345], ["In", 0.25, 0.25, 0.2345], ["In", 0.0, 0.5, 0.2345], ["In", 0.25, 0.75, 0.2345], ["In", 0.5, 0.0, 0.2345], ["In", 0.75, 0.25, 0.2345], ["In", 0.5, 0.5, 0.2345], ["In", 0.75, 0.75, 0.2345], ["Sb", 0.125, 0.375, 0.1955], ["Sb", 0.375, 0.125, 0.1955], ["Sb", 0.125, 0.875, 0.1955], ["Sb", 0.375, 0.625, 0.1955], ["Sb", 0.625, 0.375, 0.1955], ["Sb", 0.875, 0.125, 0.1955], ["Sb", 0.625, 0.875, 0.1955], ["Sb", 0.875, 0.625, 0.1955], ["In", 0.0, 0.25, 0.1564], ["In", 0.25, 0.0, 0.1564], ["In", 0.0, 0.75, 0.1564], ["In", 0.25, 0.5, 0.1564], ["In", 0.5, 0.25, 0.1564], ["In", 0.75, 0.0, 0.1564], ["In", 0.5, 0.75, 0.1564], ["In", 0.75, 0.5, 0.1564], ["Sb", 0.125, 0.125, 0.1173], ["Sb", 0.375, 0.375, 0.1173], ["Sb", 0.125, 0.625, 0.1173], ["Sb", 0.375, 0.875, 0.1173], ["Sb", 0.625, 0.125, 0.1173], ["Sb", 0.875, 0.375, 0.1173], ["Sb", 0.625, 0.625, 0.1173], ["Sb", 0.875, 0.875, 0.1173], ["In", 0.9927, 0.0107, 0.0778], ["In", 0.252, 0.2493, 0.0758], ["In", 0.0005, 0.4963, 0.0757], ["In", 0.2488, 0.7481, 0.0777], ["In", 0.5057, 0.9976, 0.0795], ["In", 0.7412, 0.261, 0.0764], ["In", 0.4899, 0.5077, 0.0784], ["In", 0.757, 0.741, 0.0801], ["Sb", 0.1163, 0.364, 0.0344], ["Sb", 0.3794, 0.1122, 0.0398], ["Sb", 0.1259, 0.8845, 0.0414], ["Sb", 0.3573, 0.6148, 0.0357], ["Sb", 0.6019, 0.3792, 0.0378], ["Sb", 0.8678, 0.1327, 0.0376], ["Sb", 0.6467, 0.8796, 0.0441], ["Sb", 0.8659, 0.6227, 0.0355], ["In", 0.0027, 0.2232, 0.991], ["In", 0.2756, 0.9591, 0.9976], ["In", 0.9705, 0.7866, 0.0064], ["In", 0.2288, 0.4795, 0.9885], ["In", 0.5317, 0.1999, 0.998], ["In", 0.7555, 0.0022, 0.9959], ["In", 0.5041, 0.755, 0.0142], ["In", 0.6976, 0.537, 0.0006], ["O", 0.1707, 0.1509, 0.8126], ["O", 0.7394, 0.1715, 0.6032], ["O", 0.9359, 0.7309, 0.9114], ["Nb", 0.5452, 0.0341, 0.7799], ["O", 0.7461, 0.2373, 0.533], ["Nb", 0.0431, 0.188, 0.9046], ["Nb", 0.2545, 0.227, 0.956], ["O", 0.5834, 0.1828, 0.4826], ["O", 0.2727, 0.4595, 0.8097], ["Nb", 0.3195, 0.8067, 0.6929], ["O", 0.1047, 0.6205, 0.919], ["O", 0.3039, 0.6163, 0.4345], ["O", 0.3198, 0.9337, 0.6703], ["O", 0.8702, 0.2033, 0.4814], ["O", 0.8856, 0.2417, 0.6537], ["O", 0.7861, 0.649, 0.9464], ["O", 0.9075, 0.4876, 0.9244], ["O", 0.2896, 0.7507, 0.54], ["O", 0.5045, 0.0067, 0.6568], ["O", 0.4077, 0.3257, 0.7361], ["Nb", 0.1756, 0.7123, 0.9504], ["O", 0.4211, 0.0914, 0.7821], ["Nb", 0.3798, 0.2397, 0.7036], ["Nb", 0.1853, 0.1224, 0.6407], ["Nb", 0.0065, 0.9024, 0.4849], ["O", 0.476, 0.1159, 0.9522], ["O", 0.1783, 0.7792, 0.9032], ["O", 0.4274, 0.5714, 0.6579], ["Nb", 0.6644, 0.7645, 0.8711], ["O", 0.2543, 0.2507, 0.6205], ["O", 0.294, 0.1373, 0.6746], ["O", 0.8971, 0.8107, 0.401], ["O", 0.1483, 0.4795, 0.4665], ["O", 0.9467, 0.4286, 0.476], ["Nb", 0.2381, 0.4942, 0.4301], ["Nb", 0.9807, 0.9934, 0.9551], ["O", 0.8666, 0.0313, 0.6356], ["O", 0.6555, 0.7617, 0.8223], ["O", 0.2112, 0.4257, 0.7432], ["Nb", 0.8265, 0.4643, 0.4545], ["O", 0.7698, 0.2558, 0.916], ["O", 0.0184, 0.3301, 0.9024], ["Nb", 0.2215, 0.0654, 0.8468], ["Nb", 0.3795, 0.7736, 0.5755], ["Nb", 0.4103, 0.0193, 0.5479], ["O", 0.5441, 0.6998, 0.7411], ["Nb", 0.6125, 0.0363, 0.8553], ["O", 0.7503, 0.6326, 0.8777], ["O", 0.1717, 0.0572, 0.7473], ["O", 0.6962, 0.8577, 0.5251], ["O", 0.8837, 0.3238, 0.9772], ["O", 0.1723, 0.9527, 0.8708], ["Nb", 0.7948, 0.959, 0.5182], ["O", 0.3272, 0.7082, 0.7316], ["O", 0.0963, 0.7239, 0.4219], ["O", 0.4316, 0.899, 0.9856], ["O", 0.0801, 0.0244, 0.5005], ["Nb", 0.4126, 0.0884, 0.9085], ["O", 0.4116, 0.5131, 0.7621], ["O", 0.2419, 0.8898, 0.7216], ["Nb", 0.2054, 0.35, 0.6465], ["Nb", 0.4368, 0.8553, 0.4479], ["O", 0.0552, 0.8761, 0.9414], ["O", 0.5185, 0.9825, 0.5204], ["O", 0.3358, 0.2114, 0.9195], ["O", 0.7989, 0.8344, 0.854], ["O", 0.5998, 0.6878, 0.4939], ["O", 0.9436, 0.7639, 0.4708], ["O", 0.0944, 0.0458, 0.9225], ["O", 0.2673, 0.6162, 0.9627], ["Nb", 0.621, 0.6433, 0.4476], ["O", 0.5024, 0.7783, 0.554], ["Nb", 0.423, 0.6509, 0.7576], ["O", 0.9266, 0.5772, 0.4283], ["Nb", 0.0729, 0.6994, 0.8784], ["O", 0.5116, 0.9477, 0.826], ["O", 0.201, 0.3303, 0.4341], ["O", 0.3488, 0.4203, 0.4052], ["O", 0.415, 0.8869, 0.4051], ["O", 0.909, 0.2736, 0.5887], ["O", 0.9347, 0.1368, 0.9425], ["O", 0.3766, 0.143, 0.5421], ["O", 0.0531, 0.4633, 0.8158], ["O", 0.5058, 0.1853, 0.6914], ["O", 0.3335, 0.91, 0.5773], ["O", 0.068, 0.1452, 0.6139], ["O", 0.2379, 0.8504, 0.9571], ["O", 0.1568, 0.4566, 0.8781], ["O", 0.5886, 0.0481, 0.4282], ["O", 0.0031, 0.3476, 0.4203], ["Nb", 0.5219, 0.8047, 0.8182], ["Nb", 0.2705, 0.8323, 0.5027], ["O", 0.9109, 0.8742, 0.5208], ["O", 0.5297, 0.1181, 0.8795], ["O", 0.0191, 0.9312, 0.4415], ["Nb", 0.5715, 0.0536, 0.6941], ["O", 0.7495, 0.0565, 0.9461], ["O", 0.9288, 0.1502, 0.8824], ["O", 0.1495, 0.6494, 0.8446], ["O", 0.7268, 0.208, 0.4346], ["O", 0.1436, 0.1663, 0.875], ["O", 0.2699, 0.0333, 0.6196], ["O", 0.2765, 0.0003, 0.8095], ["O", 0.555, 0.8842, 0.7707], ["O", 0.5128, 0.7572, 0.8594], ["O", 0.613, 0.6706, 0.983], ["O", 0.8987, 0.0166, 0.4851], ["O", 0.7052, 0.7087, 0.4199], ["O", 0.7362, 0.3676, 0.4749], ["O", 0.8124, 0.4148, 0.4124], ["O", 0.7543, 0.8095, 0.9109], ["O", 0.7944, 0.0362, 0.5553], ["Nb", 0.994, 0.2659, 0.624], ["Nb", 0.2625, 0.1126, 0.7787], ["O", 0.8877, 0.9048, 0.9796], ["Nb", 0.7624, 0.3274, 0.9562], ["O", 0.2881, 0.2564, 0.7801], ["Nb", 0.5646, 0.8105, 0.5111], ["Nb", 0.5277, 0.9722, 0.9621], ["O", 0.3434, 0.0976, 0.8658], ["O", 0.4221, 0.7206, 0.7973], ["O", 0.5658, 0.5298, 0.4292], ["Nb", 0.4032, 0.9627, 0.6247], ["O", 0.6388, 0.8732, 0.9621], ["O", 0.4213, 0.8018, 0.4954], ["O", 0.0703, 0.3825, 0.6221], ["O", 0.7072, 0.4564, 0.9579], ["O", 0.4287, 0.9976, 0.4624], ["O", 0.3439, 0.6504, 0.597], ["O", 0.5806, 0.8816, 0.47], ["O", 0.8938, 0.9743, 0.9091], ["Nb", 0.0708, 0.3578, 0.458], ["O", 0.3043, 0.337, 0.9782], ["O", 0.4235, 0.8234, 0.621], ["O", 0.4603, 0.7861, 0.6904], ["O", 0.5976, 0.0497, 0.9946], ["O", 0.0076, 0.8191, 0.8641], ["Nb", 0.809, 0.1177, 0.9111], ["O", 0.0789, 0.7004, 0.9808], ["O", 0.1118, 0.2341, 0.9494], ["Nb", 0.3167, 0.6076, 0.6397], ["O", 0.1262, 0.4458, 0.9485], ["O", 0.504, 0.7289, 0.4382], ["O", 0.1443, 0.5247, 0.4004], ["O", 0.3083, 0.3392, 0.6785], ["O", 0.4733, 0.0291, 0.5923], ["O", 0.1289, 0.827, 0.4969], ["O", 0.2902, 0.8243, 0.4534], ["Nb", 0.7275, 0.225, 0.4774], ["Nb", 0.9875, 0.1351, 0.4998], ["Nb", 0.5646, 0.0436, 0.4716], ["O", 0.5911, 0.7081, 0.9121], ["Nb", 0.9627, 0.7168, 0.4309], ["O", 0.2549, 0.7165, 0.6647], ["O", 0.0765, 0.238, 0.4835], ["O", 0.0472, 0.0522, 0.9878], ["Nb", 0.3093, 0.3957, 0.7681], ["Nb", 0.8826, 0.8509, 0.8879], ["O", 0.6016, 0.0792, 0.7417], ["O", 0.2639, 0.1086, 0.9776], ["O", 0.9783, 0.582, 0.8769], ["Nb", 0.2376, 0.0283, 0.7062], ["O", 0.672, 0.2488, 0.9779], ["O", 0.6948, 0.0988, 0.6767], ["Nb", 0.545, 0.8464, 0.7236], ["O", 0.7096, 0.0392, 0.4892], ["O", 0.7368, 0.0777, 0.873], ["Nb", 0.8183, 0.1802, 0.5636], ["O", 0.4618, 0.9611, 0.7198], ["O", 0.1138, 0.2519, 0.6642], ["O", 0.1316, 0.0392, 0.6764], ["O", 0.6461, 0.9094, 0.7025], ["Nb", 0.671, 0.7388, 0.9458], ["O", 0.7478, 0.574, 0.4661], ["O", 0.2982, 0.9562, 0.5182], ["O", 0.9524, 0.1574, 0.5414], ["O", 0.2316, 0.4936, 0.6386], ["Nb", 0.0571, 0.4659, 0.9122], ["Nb", 0.791, 0.1338, 0.6438], ["O", 0.4895, 0.9631, 0.9186], ["Nb", 0.8561, 0.6079, 0.907], ["O", 0.3269, 0.1323, 0.7304], ["Nb", 0.1783, 0.927, 0.9162], ["Nb", 0.161, 0.5014, 0.8348], ["O", 0.3, 0.0021, 0.9204], ["O", 0.6284, 0.9064, 0.874], ["O", 0.6304, 0.0899, 0.8125]]}, "definitions": "The barrier for holes is the channel's valence edge less the insulator's, and that for electrons is the insulator's conduction edge less the channel's. By our own rule, the glass's valence edge passes over one filled level for every 20 anions, which in oxides usually puts it 0.2 to 0.7 eV under the highest, and with nitrogen can put it further. Its conduction edge passes over up to as many empty levels that are spread over fewer than ten atoms.", "notes_on_the_results": {"caveats": ["The channel has next to no gap in this calculation, and any that the real one has would lower the barrier for electrons."]}, "run_times": ["r²SCAN and HSE06 on the channel's crystal in our DFT code (8 atoms): 59 s on 16 vCPUs (AMD EPYC).", "melt, quench and vibrations of the glass with PET-MAD, 6 runs (98 atoms): 1,696 to 1,790 s each on 4 vCPUs (Intel Xeon).", "r²SCAN relaxation of the glass in our DFT code, 6 runs (98 atoms): 217 to 749 s each on 16 vCPUs (AMD EPYC, Intel Xeon).", "levels of the glass in our DFT code, once with HSE06 and twice with dielectric-dependent PBE0, 6 runs (98 atoms): 242 to 459 s each on 16 vCPUs (AMD EPYC).", "melt and quench of the insulator on the channel with PET-MAD, 10 runs (275 atoms): 759 to 1,732 s each on 16 vCPUs (AMD EPYC, Intel Xeon).", "r²SCAN relaxation of the stack in our DFT code, 10 runs (275 atoms): 591 to 1,367 s each on 16 vCPUs (AMD EPYC, Intel Xeon)."]}